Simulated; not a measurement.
{"formula": "Rb3AgCr2O8", "space_group": "P-3m1", "property": "refractive index and optical absorption", "method": {"name": "r²SCAN by independent particles, moved to HSE06's gap, without excitons, local fields, phonons or spin–orbit coupling", "program": "dft", "known_error": "In our tests on 54 crystals with direct gaps over 1.2 eV, it missed the refractive index measured below the gap by 3% on average, while Abbe numbers were about a quarter too high, and absorption near the edge was often only half the measured."}, "notes": ["The chromate ion also absorbs light below this gap, by an excitation within the ion, so the gap is no edge of absorption. The onsets and the Abbe number are then too high, and the index too low.", "The onsets share the error of HSE06's gap. We have no test on chromates, and in our tests on 35 oxides of other early transition metals with wide gaps, HSE06 lay 1.0 eV above the measured edge of absorption on average.", "The remaining notes are on the crystal's structure and ground state.", "In a chromate or an alkali metal's vanadate, the gap in r²SCAN can be too wide, as four were by 15 to 23% in our tests."], "caution": "Some of these results are doubtful; see the notes after them.", "structure": {"cell": {"a": 5.943, "c": 7.781}, "sites": [["Rb", "1a", 0, 0, 0], ["Rb", "2d", "1/3", "2/3", 0.3362], ["Ag", "1b", 0, 0, 0.5], ["Cr", "2d", "1/3", "2/3", 0.7711], ["O", "2d", "1/3", "2/3", 0.9793], ["O", "6i", 0.1826, 0.8174, 0.697]], "relaxed_in": "r²SCAN", "starting_structure": "a calculated one from the Alexandria database"}, "values": {"refractive_index_at_long_wavelengths": 1.96, "electronic_permittivity": 3.83, "refractive_index_at_589_nm": 2.03, "birefringence_at_long_wavelengths": 0.005, "birefringence_at_589_nm": 0.003, "abbe_number": 17, "onset_of_direct_absorption_at_1_per_μm_eV": 3.94, "onset_above_band_gap_eV": 0.04, "onset_of_direct_absorption_at_10_per_μm_eV": 4.0, "direct_absorption_at_589_nm_per_μm": 0, "efficiency_of_an_ideal_solar_cell_0.5_μm_thick_by_direct_absorption_percent": 0.1}, "ground_state": {"method": "r²SCAN", "program": "dft", "energy_above_hull_meV_per_atom": 0, "magnetic_order": "none"}, "notes_on_the_results": {"notes": ["Every transition is moved up by 1.24 eV, which makes the least direct gap 3.94 eV, as in HSE06. The band gap in HSE06 is 3.90 eV, and without phonons nothing is absorbed between the two.", "The transition across r²SCAN's least direct gap, at L, is weak: its Kane energy 2|p|²/m is 0.08 eV, as a mean over polarisations (0.12 across c and 0.00 along c). The first transition at that point whose mean Kane energy is 1 eV or more lies 1.53 eV higher. But absorption is strong just above that gap, so the transition across the least direct gap doesn't describe the edge.", "The polarisations' onsets lie close together: their spread, from where one reaches 1 per μm to where all do, is 0.03 eV.", "Up to 11 eV, the mean ε₂, smoothed by 0.1 eV, has 6 peaks, of which the lowest in energy and the most prominent are 2.9 at 4.1 eV, 5.2 at 4.9 eV, 7.4 at 5.9 eV and 3.9 at 9.1 eV.", "Spin–orbit coupling, which is left out, narrows the band gap by 0.06 eV, and may move the onsets by as much."]}, "run_times": {"this_property": ["HSE06 single point with band energies (14 atoms, 36 k-points, bands at 3 k-points): 12 s on 16 vCPUs (AMD EPYC).", "r²SCAN single point with independent-particle optics (14 atoms, 100 k-points, 120 bands, k·p interpolation between the k-points): 76 s on 4 vCPUs (Intel Xeon).", "r²SCAN single point with independent-particle optics (14 atoms, 100 k-points, 1 k-point for the optics, 35 empty bands): 24 s on 4 vCPUs (Intel Xeon).", "Together these used 9.9 vCPU-minutes."]}}